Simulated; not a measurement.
{"formula": "BaGa4Se7", "space_group": "Pc", "property": "relaxed structure and ground state", "method": {"name": "vdW-DF3-opt2", "program": "VASP 6.6.1", "in_general": "The crystal is relaxed with density functional theory in VASP, a plane-wave PAW code, using vdW-DF3-opt2, a nonlocal van der Waals functional, with spin. DFT starts from a learned potential's guess (PET-MAD or PET-OMat) where that lies near the starting structure, and from the starting structure too where the guess goes far. A few collinear magnetic orders are tried wherever a moment survives, and the relaxation keeps the starting symmetry unless such an order lowers it. All this is at 0 K, for perfectly ordered crystals, without zero-point energy, spin–orbit coupling or a Hubbard U. VASP gives the energies, forces and stresses, and our own optimiser moves the atoms and the cell, with the stress corrected for the finite cutoff."}, "structure": {"cell": {"a": 7.672, "b": 6.547, "c": 14.718, "beta": 121.18}, "sites": [["Ba", "2a", 0, 0.1553, 0], ["Ga", "2a", 0.0738, 0.3394, 0.3219], ["Ga", "2a", 0.3282, 0.1381, 0.8221], ["Ga", "2a", 0.559, 0.3298, 0.3067], ["Ga", "2a", 0.5703, 0.4938, 0.0489], ["Se", "2a", 0.2404, 0.3909, 0.5094], ["Se", "2a", 0.2339, 0.4859, 0.7364], ["Se", "2a", 0.4614, 0.0063, 0.2185], ["Se", "2a", 0.5703, 0.135, 0.0106], ["Se", "2a", 0.7518, 0.4648, 0.7469], ["Se", "2a", 0.7899, 0.3437, 0.4959], ["Se", "2a", 0.9925, 0.01, 0.7694]], "relaxed_in": "vdW-DF3-opt2", "starting_structure": "a measured one from the Crystallography Open Database", "before_relaxation": {"space_group": "Pc", "cell": {"a": 7.625, "b": 6.511, "c": 14.702, "beta": 121.24}, "sites": [["Ba", "2a", 0, 0.1465, 0], ["Ga", "2a", 0.0712, 0.3417, 0.3184], ["Ga", "2a", 0.3265, 0.1368, 0.8212], ["Ga", "2a", 0.5567, 0.3341, 0.3055], ["Ga", "2a", 0.5639, 0.4928, 0.0464], ["Se", "2a", 0.2354, 0.3901, 0.5042], ["Se", "2a", 0.2345, 0.4822, 0.7367], ["Se", "2a", 0.4666, 0.008, 0.2231], ["Se", "2a", 0.558, 0.1367, 0.0075], ["Se", "2a", 0.747, 0.4693, 0.7423], ["Se", "2a", 0.7815, 0.3494, 0.4932], ["Se", "2a", 0.9936, 0.0052, 0.7657]]}}, "values": {"volume_Å3_per_atom": 26.35, "density_g_per_cm3": 5.09, "formation_energy_eV_per_atom": -0.86, "band_gap_eV": 1.45, "least_direct_gap_eV": 1.45, "magnetic_order": "none"}, "measured": ["Measured at 93 K: a = 7.625 Å, b = 6.511 Å, c = 14.702 Å and β = 121.24° (Yao et al., Inorganic Chemistry, 2010; COD 4316718). The relaxed volume is 1.4% larger. In the measured cell, the relaxed fractional coordinates put every atom within 0.09 Å of its measured place."], "notes_on_the_results": {"notes": ["Relaxed BaGa₄Se₇: space group Pc, 24 atoms in the primitive cell, 26.35 Å³ per atom, 5.09 g/cm³", "Neighbours: Ba has 12 Se at 3.38 to 4.30 Å [BaSe₁₂ anticuboctahedron; 1 more Se at 5.15 Å]. Ga1, Ga2, Ga3 and Ga4 have 4 Se at 2.39 to 2.52 Å [GaSe₄ tetrahedron, angles 97 to 127°]. Se1, Se3 and Se7 have 2 Ga at 2.39 to 2.42 Å (97 to 101° apart) and 2 Ba (1 at 3.46 to 3.50 and 1 at 3.99 to 4.20 Å). Se2 and Se5 have 3 Ga at 2.45 to 2.52 Å and 1 Ba at 3.78 to 3.79 Å. Se4 has 2 Ga at 2.41 and 2.42 Å (100° apart) and 1 Ba at 3.38 Å. Se6 has 2 Ga at 2.41 and 2.44 Å (100° apart) and 2 Ba at 3.63 and 3.64 Å. The shortest Ga–Ga distance is 3.60 Å.", "Formation energy: −0.860 eV per atom, from bcc Ba (space group Im-3m), α-Ga (space group Cmce) and trigonal Se (space group P3_121).", "Magnetism: no moments survive from a start with parallel spins.", "Band gap (vdW-DF3-opt2): 1.45 eV, direct, at Γ."]}, "run_times": {"this_calculation": ["The learned potential PET-MAD, first guess at the structure, which DFT may not use (24 atoms): 13 s on 4 vCPUs (AMD EPYC).", "VASP, vdW-DF3-opt2 single point, 2 runs (24 atoms): 99 s (36 k-points) and 2.1 min (8 k-points, spin-polarised, light settings) on 32 vCPUs (AMD EPYC).", "The learned potential PET-OMat, finite-difference Hessian to precondition DFT's relaxation (24 atoms): 14 s on 4 vCPUs (AMD EPYC).", "VASP, vdW-DF3-opt2 relaxation (24 atoms, 8 k-points, 4 steps): 3.5 min on 32 vCPUs (AMD EPYC).", "VASP, vdW-DF3-opt2 single point with band energies (24 atoms, 18 k-points, bands at 71 k-points): 4.8 min on 32 vCPUs (AMD EPYC).", "Together these used 6.5 vCPU-hours."]}}